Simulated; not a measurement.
{"formula": "Y4Ir3Au", "space_group": "P4/mmm", "property": "magnetic ground state among collinear orders", "method": {"name": "r²SCAN", "program": "dft", "known_error": "On metals with no moment on V to Ni or in an f shell in our tests, it told rightly whether a magnet has a net moment or is an antiferromagnet in 4 of 7, gave moments to 7 of 18 that have no magnetic order, and made weak magnets' moments several times too large. Its competing phases and elements may have used any of our builds. Put on one zero, their energies agreed within 0.13 meV per atom in nine of ten, but about one magnetic run in fifty ended in another state."}, "notes": ["The moments are spins alone, and a site's is that within a sphere whose radius is about 0.4 of its atom's shortest bond.", "A label such as Ir1 counts that element's sites, in the structure's order.", "The values with spin–orbit coupling rest on a further run, with no atom moved and the spins started along c. All the others leave it out.", "The magnetic orders were compared without spin–orbit coupling, which is strong on Ir, and can change which is lowest."], "caution": "Some of these results are doubtful; see the notes after them.", "structure": {"cell": {"a": 4.889, "c": 6.916}, "sites": [["Y", "4i", 0, 0.5, 0.2444], ["Ir", "1a", 0, 0, 0], ["Ir", "1b", 0, 0, 0.5], ["Ir", "1c", 0.5, 0.5, 0], ["Au", "1d", 0.5, 0.5, 0.5]], "relaxed_in": "r²SCAN", "starting_structure": "a calculated one from the Alexandria database"}, "values": {"magnetic_order": "ferromagnetic", "kind_of_order_is_decided_in_this_method": false, "net_moment_μB_per_formula_unit": 0.57, "magnetisation_T": 0.04, "site_moments_μB": {"Ir1": 0.34, "Ir2": 0.13, "Ir3": 0.27}, "spin_polarisation_at_fermi_level_percent": -10, "with_spin_orbit": {"sizes_of_spin_moments_μB": {"Ir": {"from": 0.13, "to": 0.37}}, "net_spin_moment_μB_per_formula_unit": 0.56}, "without_it_on_the_same_k_points": {"sizes_of_spin_moments_μB": {"Ir": {"from": 0.14, "to": 0.38}}, "net_spin_moment_μB_per_formula_unit": 0.6}, "list_of_orders": [{"order": "parallel spins", "energy_meV_per_magnetic_atom": 0}, {"order": "spins opposed in none of the Ir1–Ir1 pairs at 4.89 Å, none of the Ir3–Ir3 pairs at 4.89 Å and 1/3 of the Ir1–Ir1 pairs at 6.91 Å", "energy_meV_per_magnetic_atom": 2.1}, {"order": "spins opposed in all of the Ir1–Ir1 pairs at 4.89 Å and none at 6.91 Å (0.2 μB on only 2/3 of the Ir)", "energy_meV_per_magnetic_atom": 2.1}]}, "ground_state": {"method": "r²SCAN", "program": "dft", "energy_above_hull_meV_per_atom": 23}, "notes_on_the_results": {"notes": ["By their coarse meshes of k-points, the list's energies can be several meV off.", "The polarisation is averaged over about 0.1 eV, and is negative since it favours the minority spin.", "The crystal lies 23 meV per atom above another structure of this formula, one built by analogy with a form of Y₄Ag₃Au, in space group P4/mmm too but with its atoms arranged differently.", "The magnetic order is undecided, since the lowest states are too close to rank with confidence. One of them has opposed spins and no net moment, and the values are for another. DFT often gives a metal weak moments that the real one lacks, so this one's may not be real.", "No state is clearly lower than this one, of those found from nine collinear starts. The list's distances and energies, per magnetic atom, are from rougher runs with fewer k-points, on the structure relaxed from parallel spins. The list leaves out further states, from +4.9 up. The atoms that count as magnetic here are 2/3 of the Ir."]}}